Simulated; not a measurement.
{"formula": "YRhGa4Al", "space_group": "P4/mmm", "property": "orbital make-up of the electronic states", "method": {"name": "r²SCAN, with Löwdin's projections of the states", "program": "our DFT code", "known_error": "In our tests on 61 crystals, our DFT code and VASP agreed within 0.05 eV on a centre and 1 point on a share nine times in ten, but another choice of orbitals often changes a share by 10 to 60% of itself, and typically moves a centre by 0.1 eV, or by 0.3 for an early metal's d and 0.7 for a metal's p."}, "notes": ["Our DFT code projects the states on free atoms' orbitals, made orthogonal by Löwdin's method, and our own script averages over energy, so counts and shares are approximate.", "A shell's centre is the mean energy of the middle 80% of its filled states, over all its element's atoms, and its marks are the means around their 10% and 90% points. Its count includes its share of the bonds, so a formally empty shell has one too.", "Energies are from the Fermi level, and states are counted down to −12 eV, or −17 for Y 4d, Ga 4s, Ga 4p and Al 3p. A shell may have gaps between its marks, so its centre is a mean and needn't be a level. Weight in a distant band can pull a mark far out, and the centre too.", "Densities of states are of both spins, and are converged to about 5%, except beside narrow peaks and in dips. Those at the Fermi level are averaged over about 0.1 eV, so beside a steep edge they take in its tail.", "The rest of the states lies in shells that aren't named, such as most elements' outer s, or in no orbital, as between the atoms. Most metals' empty p shells aren't projected on, so their neighbours' counts and shares take in part of that weight.", "The d shell of Y is wide enough to take in part of the neighbours' states, so its weight in the filled states and at the Fermi level can be too high."], "structure": {"cell": {"a": 4.307, "c": 6.775}, "sites": [["Y", "1a", 0, 0, 0], ["Rh", "1b", 0, 0, 0.5], ["Ga", "4i", 0, 0.5, 0.3033], ["Al", "1c", 0.5, 0.5, 0]], "relaxed_in": "r²SCAN", "starting_structure": "a calculated one from the Open Quantum Materials Database"}, "values": {"filled_shells": {"Y 4d": {"electrons_per_atom": 2.5, "centre_eV": -2.88, "lower_mark_eV": -6.8, "upper_mark_eV": -0.7}, "Rh 4d": {"electrons_per_atom": 8.4, "centre_eV": -3.11, "lower_mark_eV": -5.2, "upper_mark_eV": -1.4}, "Ga 4s": {"electrons_per_atom": 1.1, "centre_eV": -6.75, "lower_mark_eV": -9.4, "upper_mark_eV": -2.6}, "Ga 4p": {"electrons_per_atom": 2.0, "centre_eV": -3.62, "lower_mark_eV": -7.9, "upper_mark_eV": -0.9}, "Al 3p": {"electrons_per_atom": 2.0, "centre_eV": -3.38, "lower_mark_eV": -8.0, "upper_mark_eV": -1.0}}, "states_at_the_fermi_level_per_eV_per_atom": 0.26, "mean_states_per_eV_per_atom_in_ranges_from_the_fermi_level": {"−1.5 to 0 eV": 0.36, "−0.3 to 0 eV": 0.26, "0 to 0.3 eV": 0.26, "0 to 1.5 eV": 0.34}, "shares_at_the_fermi_level_percent": {"Ga 4p": 44, "Y 4d": 17, "Rh 4d": 16, "Al 3p": 10, "Ga 4s": 9, "the rest": 4}, "states_at_the_fermi_level_per_eV_per_atom_of_its_element": {"Y 4d": 0.31, "Rh 4d": 0.28, "Ga 4s": 0.04, "Ga 4p": 0.2, "Al 3p": 0.19}}, "ground_state": {"method": "r²SCAN", "program": "our DFT code", "energy_above_hull_meV_per_atom": 76, "magnetic_order": "none"}, "notes_on_the_results": {"notes": ["Within 1.5 eV of the Fermi level the density of states, per eV and atom and averaged over about 0.1 eV, is highest (0.61) at the lower end of that range. Within 1.5 eV of the Fermi level it is lowest (0.25) at +0.05 eV."]}, "run_times": {"this_property": ["Our DFT code, r²SCAN single point with density of states (7 atoms, 384 k-points, 2,250-point k-mesh for the density of states): 23 s on 4 vCPUs (AMD EPYC)."]}}